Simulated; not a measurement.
{"material": "Al0.67Sc0.33N with Hf on 8.33% of the cation sites and C on 8.33% of the anion sites, stress-free", "series": ["Wurtzites with 4 Hf on cation sites and 4 C on anion sites, in a cell of 48 formula units, stress-free: the host changes", "Al0.67Sc0.33N with 4 X on cation sites and 4 C on anion sites, in a cell of 48 formula units, stress-free: the element X changes", "Al0.67Sc0.33N with n Hf on cation sites and n C on anion sites, in a cell of 48 formula units, stress-free: the number n changes"], "method": "Plane-wave PAW DFT in our DFT code, with static nuclei, in a neutral periodic cell of 48 formula units, Al28Sc16Hf4C4N44. Structures were searched with the learned potential PET-MAD, which also proposed the steps, and relaxed on r²SCAN+rVV10's forces at the k-point (¼, ¼, ¼). Values in r²SCAN, PBEsol and LDA are each relaxed again in that functional, on its own lattice, and HSE06's are single points on the r²SCAN+rVV10 structures. Energies, gaps and charges are taken on four k-points that include Γ, after a search for lower electronic states, which also tries spin in the main method, and in the others if the gap is narrow. A gap is between the last filled and the first empty level there, a defect's included. The smooth cutoff is centred at 570 eV, or 510 eV in HSE06. The cell's size and c/a are free, and it keeps its hexagonal or cubic shape. The cations are in one fixed quasi-random arrangement. Coordinations are Hoppe's effective ones, with their weighted bond lengths. PET-MAD tried each compensating vacancy or guest anion on each site in turn, separately in each stress-free phase. The layered structure is the wurtzite's own cell, relaxed with each column's mean buckling held at zero, so it needn't be a minimum. Rock salt and zinc blende have a quasi-random arrangement of their own. Two cells' levels are lined up by the mean electrostatic potential at their N atoms. There is no vibrational, surface or interface energy.", "known_errors": ["The checks against measurements give mean differences, for r²SCAN+rVV10 unless another method is named. Our marks were set beforehand. A value's is in brackets, and changes between compositions or stresses have to be within 50% of their size, with 80% going the right way.", "The lattice constant a, against AlScN and GaScN films: 0.8% off on 13 values (mark 1%); the changes are 31% off; 9 of 9 go the right way. This met our marks.", "The ratio c/a, against AlScN, AlBN, GaScN and ZnMgO films: 0.9% off on 20 values (mark 1.5%); the changes are 33% off; 12 of 12 go the right way. This met our marks.", "The HSE06 gap, against AlScN, AlBN, AlYN and ZnMgO films: 12% off on 13 values (mark 10%); the changes are 39% off; 7 of 8 go the right way. This missed our marks.", "The dopant's share past which rock salt is lower than wurtzite, against where it first appears in films: 33% off on 4 values (mark 25%). This missed our marks. It's 49% against 35 to 40% in AlScN, 37% against 58% in ZnMgO, and 19% against 30% in AlCrN.", "Other dopants weren't checked, nor the effects of vacancies or strain.", "VASP's r²SCAN+rVV10 differs by 1% on 7 energies (of 339 meV per formula unit on average).", "In undoped crystals, on 33 energies (of 350 meV per formula unit on average), the differences from the RPA are 3% for r²SCAN+rVV10, 5% for r²SCAN, 9% for PBEsol, 6% for LDA and 4% for HSE06.", "A doped cell's stress-free phases are searched twice, the second time harder. So a lower form may remain.", "Another quasi-random arrangement of the dopants changed 36 energies between phases by 5% on average, and 27 meV per formula unit at most."], "energy_over_the_wurtzite_phase_meV_per_formula_unit": {"layered hexagonal (held flat)": {"r²SCAN+rVV10": 70.4, "r²SCAN": 79.1, "PBEsol": 40.1, "LDA": 34.0, "HSE06": 69.4, "methods_agree_on_the_sign": "yes"}, "rock salt": {"r²SCAN+rVV10": 79.7, "r²SCAN": 124.8, "PBEsol": 7.9, "LDA": -11.7, "HSE06": 90.0, "methods_agree_on_the_sign": "no"}, "zinc blende": {"r²SCAN+rVV10": 147.1, "r²SCAN": 143.8, "PBEsol": 143.6, "LDA": 150.6, "HSE06": 152.1, "methods_agree_on_the_sign": "yes"}}, "lowest_of_these": {"r²SCAN+rVV10": "wurtzite", "r²SCAN": "wurtzite", "PBEsol": "wurtzite", "LDA": "rock salt", "HSE06": "wurtzite"}, "changes": {"from": "AlN with Sc on 33.3% of the cation sites, stress-free", "the layered hexagonal (held flat) phase's energy over the wurtzite phase's, in meV per formula unit": {"r²SCAN+rVV10": -5.2, "r²SCAN": -7.2, "PBEsol": -0.6, "LDA": 3.0, "HSE06": -4.7, "methods_agree_on_the_sign": "no"}, "the rock salt phase's energy over the wurtzite phase's, in meV per formula unit": {"r²SCAN+rVV10": -22.2, "r²SCAN": -22.6, "PBEsol": -18.5, "LDA": -15.0, "HSE06": -19.0, "methods_agree_on_the_sign": "yes"}, "the zinc blende phase's energy over the wurtzite phase's, in meV per formula unit": {"r²SCAN+rVV10": 43.5, "r²SCAN": 41.7, "PBEsol": 44.7, "LDA": 47.4, "HSE06": 45.2, "methods_agree_on_the_sign": "yes"}, "the wurtzite phase's gap, in eV": {"r²SCAN+rVV10": -1.24, "r²SCAN": -1.23, "PBEsol": -1.2, "LDA": -1.28, "HSE06": -1.36, "methods_agree_on_the_sign": "yes"}, "the wurtzite phase's last filled and first empty levels, in eV": {"HSE06": [1.13, -0.23]}}, "phases": {"wurtzite": {"search": "PET-MAD relaxed 251 starts, of which 251 kept this phase, and r²SCAN+rVV10 refined 18.", "r²SCAN+rVV10": {"a_A": 3.339, "c_A": 4.925, "c_over_a": 1.475, "mean_u": 0.4084, "least_and_most_buckling_of_a_column_A": [0.25, 0.59], "volume_per_cation_site_A3": 23.78, "by_element": {"Al": {"coordination": 4.0, "bond_A": 1.923, "bader_charge_e": 2.48}, "Sc": {"coordination": 4.1, "bond_A": 2.1, "bader_charge_e": 1.88}, "Hf": {"coordination": 4.2, "bond_A": 2.079, "bader_charge_e": 2.25}, "N": {"coordination": 3.8, "bond_A": 1.97, "bader_charge_e": -2.23}, "C": {"coordination": 4.1, "bond_A": 2.052, "bader_charge_e": -2.65}}}, "r²SCAN": {"a_A": 3.34, "c_A": 4.948}, "PBEsol": {"a_A": 3.35, "c_A": 4.876}, "LDA": {"a_A": 3.329, "c_A": 4.811}, "gap_eV": {"r²SCAN+rVV10": 2.46, "r²SCAN": 2.52, "PBEsol": 1.99, "LDA": 1.86, "HSE06": 3.22}, "lowest_sites_found": [{"what": "C", "bonded_sites": ["Al", "Al", "Hf", "Sc"], "nearest_dopant_A": 1.9}, {"what": "C", "bonded_sites": ["Al", "Al", "Hf", "Hf"], "nearest_dopant_A": 2.0}, {"what": "C", "bonded_sites": ["Al", "Al", "Al", "Sc"], "nearest_dopant_A": 5.1}, {"what": "C", "bonded_sites": ["Al", "Al", "Al", "Sc"], "nearest_dopant_A": 3.0}]}, "layered hexagonal (held flat)": {"r²SCAN+rVV10": {"a_A": 3.469, "c_A": 4.38, "c_over_a": 1.263, "mean_u": 0.5, "least_and_most_buckling_of_a_column_A": [0.0, 0.0], "volume_per_cation_site_A3": 22.82, "by_element": {"Al": {"coordination": 4.4, "bond_A": 1.986, "bader_charge_e": 2.5}, "Sc": {"coordination": 4.8, "bond_A": 2.126, "bader_charge_e": 1.87}, "Hf": {"coordination": 4.8, "bond_A": 2.112, "bader_charge_e": 2.27}, "N": {"coordination": 4.4, "bond_A": 2.035, "bader_charge_e": -2.24}, "C": {"coordination": 4.8, "bond_A": 2.069, "bader_charge_e": -2.62}}}, "r²SCAN": {"a_A": 3.474, "c_A": 4.389}, "PBEsol": {"a_A": 3.473, "c_A": 4.363}, "LDA": {"a_A": 3.446, "c_A": 4.321}, "gap_eV": {"r²SCAN+rVV10": 0.94, "r²SCAN": 0.97, "PBEsol": 0.56, "LDA": 0.46, "HSE06": 1.67}, "last_filled_and_first_empty_levels'_shifts_from_the_wurtzite_phase_eV": {"HSE06": [0.82, -0.72]}}, "rock salt": {"search": "PET-MAD relaxed 251 starts, of which 251 kept this phase, and r²SCAN+rVV10 refined 18.", "r²SCAN+rVV10": {"a_A": 4.281, "volume_per_cation_site_A3": 19.61, "by_element": {"Al": {"coordination": 5.7, "bond_A": 2.088, "bader_charge_e": 2.51}, "Sc": {"coordination": 5.9, "bond_A": 2.184, "bader_charge_e": 1.88}, "Hf": {"coordination": 5.9, "bond_A": 2.177, "bader_charge_e": 2.29}, "N": {"coordination": 5.7, "bond_A": 2.122, "bader_charge_e": -2.26}, "C": {"coordination": 5.8, "bond_A": 2.142, "bader_charge_e": -2.56}}}, "r²SCAN": {"a_A": 4.288}, "PBEsol": {"a_A": 4.276}, "LDA": {"a_A": 4.24}, "gap_eV": {"r²SCAN+rVV10": 0.94, "r²SCAN": 0.97, "PBEsol": 0.51, "LDA": 0.45, "HSE06": 1.57}, "last_filled_and_first_empty_levels'_shifts_from_the_wurtzite_phase_eV": {"HSE06": [0.45, -1.19]}, "lowest_sites_found": [{"what": "C", "bonded_sites": ["Al", "Al", "Al", "Hf", "Sc", "Sc"], "nearest_dopant_A": 2.1}, {"what": "C", "bonded_sites": ["Al", "Al", "Al", "Hf", "Sc", "Sc"], "nearest_dopant_A": 2.1}, {"what": "C", "bonded_sites": ["Al", "Al", "Hf", "Hf", "Sc", "Sc"], "nearest_dopant_A": 2.1}, {"what": "C", "bonded_sites": ["Al", "Al", "Al", "Hf", "Hf", "Sc"], "nearest_dopant_A": 2.1}]}, "zinc blende": {"search": "PET-MAD relaxed 251 starts, of which 251 kept this phase, and r²SCAN+rVV10 refined 18.", "r²SCAN+rVV10": {"a_A": 4.592, "volume_per_cation_site_A3": 24.21, "by_element": {"Al": {"coordination": 4.0, "bond_A": 1.927, "bader_charge_e": 2.47}, "Sc": {"coordination": 4.0, "bond_A": 2.085, "bader_charge_e": 1.86}, "Hf": {"coordination": 4.0, "bond_A": 2.07, "bader_charge_e": 2.13}, "N": {"coordination": 3.8, "bond_A": 1.971, "bader_charge_e": -2.22}, "C": {"coordination": 4.0, "bond_A": 2.04, "bader_charge_e": -2.44}}}, "r²SCAN": {"a_A": 4.599}, "PBEsol": {"a_A": 4.591}, "LDA": {"a_A": 4.554}, "gap_eV": {"r²SCAN+rVV10": 1.98, "r²SCAN": 2.01, "PBEsol": 1.65, "LDA": 1.63, "HSE06": 2.58}, "last_filled_and_first_empty_levels'_shifts_from_the_wurtzite_phase_eV": {"HSE06": [-0.1, -0.73]}, "lowest_sites_found": [{"what": "C", "bonded_sites": ["Al", "Al", "Al", "Hf"], "nearest_dopant_A": 2.0}, {"what": "C", "bonded_sites": ["Al", "Al", "Al", "Hf"], "nearest_dopant_A": 2.0}, {"what": "C", "bonded_sites": ["Al", "Al", "Hf", "Hf"], "nearest_dopant_A": 2.0}, {"what": "C", "bonded_sites": ["Hf", "Hf", "Sc", "Sc"], "nearest_dopant_A": 2.0}]}}, "r²SCAN+rVV10_structure_of_the_wurtzite_phase": {"cell_A": [[10.017, 0.0, 0.0], [0.0, 11.567, 0.0], [0.0, 0.0, 9.851]], "fractional_positions": {"Al": "0.9985 0.0079 0.0062; 0.1645 0.2384 0.0069; 0.9976 0.1567 0.2541; 0.9946 0.0026 0.5058; 0.1529 0.2488 0.4974; 0.9960 0.1569 0.7565; 0.1582 0.9264 0.2566; 0.9978 0.4989 0.5098; 0.9951 0.6769 0.7615; 0.1610 0.9235 0.7540; 0.3335 0.1678 0.2655; 0.5078 0.4081 0.2663; 0.5112 0.2455 0.5010; 0.3401 0.5006 0.0169; 0.5017 0.7554 0.0028; 0.5119 0.9213 0.2601; 0.5129 0.7553 0.5085; 0.5021 0.9145 0.7481; 0.8346 0.2382 0.0038; 0.6676 0.1600 0.2583; 0.6719 0.9969 0.5082; 0.8327 0.2341 0.5038; 0.6717 0.1574 0.7522; 0.8329 0.9266 0.2621; 0.6704 0.5062 0.5092; 0.8302 0.7542 0.5134; 0.6699 0.6790 0.7520; 0.8377 0.9256 0.7492", "Sc": "0.1648 0.4065 0.2283; 0.9928 0.4970 0.9813; 0.1672 0.7591 0.9888; 0.1602 0.7560 0.5059; 0.3314 0.0002 0.0050; 0.4942 0.2500 0.9991; 0.3361 0.9955 0.4738; 0.3310 0.1579 0.7274; 0.5013 0.4142 0.7293; 0.3417 0.6799 0.2424; 0.3322 0.4998 0.4750; 0.3404 0.6711 0.7478; 0.6662 0.0015 0.9957; 0.8290 0.4037 0.2594; 0.8286 0.7678 0.9898; 0.6663 0.6700 0.2521", "Hf": "0.1733 0.4095 0.7537; 0.9925 0.6714 0.2459; 0.8314 0.4058 0.7209; 0.6626 0.4992 0.9884", "N": "0.9941 0.9992 0.1998; 0.1634 0.2278 0.2027; 0.9953 0.1605 0.4459; 0.1503 0.4110 0.4522; 0.0001 0.0004 0.6968; 0.1446 0.2405 0.6900; 0.9993 0.1662 0.9501; 0.9892 0.5014 0.1959; 0.1605 0.7637 0.2081; 0.9835 0.6629 0.4565; 0.1451 0.9230 0.4485; 0.1553 0.7599 0.7235; 0.9934 0.6739 0.9584; 0.1515 0.9313 0.9458; 0.5026 0.2484 0.2169; 0.3324 0.1843 0.4647; 0.5179 0.4109 0.4633; 0.3329 0.9808 0.6980; 0.5184 0.2384 0.6951; 0.3225 0.1683 0.9405; 0.4896 0.4232 0.9438; 0.3522 0.4956 0.2218; 0.5106 0.7678 0.1931; 0.3472 0.6835 0.4597; 0.5247 0.9095 0.4526; 0.3325 0.5020 0.6866; 0.5165 0.7572 0.6986; 0.3477 0.6620 0.9705; 0.4984 0.9062 0.9390; 0.6714 0.0018 0.2087; 0.8330 0.2299 0.1974; 0.6684 0.1575 0.4512; 0.6677 0.9970 0.7040; 0.8346 0.2227 0.6969; 0.6728 0.1717 0.9436; 0.8221 0.3951 0.9437; 0.6557 0.4921 0.1978; 0.8304 0.7701 0.2028; 0.6712 0.6682 0.4642; 0.8346 0.9170 0.4575; 0.6687 0.5189 0.7112; 0.8340 0.7598 0.7108; 0.6569 0.6742 0.9480; 0.8460 0.9360 0.9385", "C": "0.1806 0.4089 0.9733; 0.0026 0.5108 0.7212; 0.3377 0.0001 0.2301; 0.8301 0.4083 0.4825"}}, "run_times": ["one phase's search with PET-MAD, and its r²SCAN+rVV10 relaxations in our DFT code, 6 runs (96 atoms): 742 to 3,024 s each on 8 vCPUs (AMD EPYC, AMD EPYC 9755, Intel Xeon, Intel Xeon 6975P-C).", "one route's r²SCAN+rVV10 relaxations and elastic bands in our DFT code, with starts and steps from PET-MAD (96 atoms): 685 s on 8 vCPUs (AMD EPYC 9755).", "r²SCAN+rVV10 single points in our DFT code, with a search for lower electronic states and Bader charges (96 atoms): 1,096 s on 8 vCPUs (AMD EPYC 9755).", "the phases, bands and saddle relaxed again in r²SCAN, in our DFT code, with steps from PET-MAD (96 atoms): 701 s on 8 vCPUs (AMD EPYC 9755).", "r²SCAN single points in our DFT code, with a search for lower electronic states (96 atoms): 401 s on 8 vCPUs (AMD EPYC 9755).", "the phases, bands and saddle relaxed again in PBEsol, in our DFT code, with steps from PET-MAD (96 atoms): 522 s on 8 vCPUs (AMD EPYC 9755).", "PBEsol single points in our DFT code, with a search for lower electronic states (96 atoms): 552 s on 8 vCPUs (AMD EPYC 9755).", "the phases, bands and saddle relaxed again in LDA, in our DFT code, with steps from PET-MAD (96 atoms): 600 s on 8 vCPUs (AMD EPYC 9755).", "LDA single points in our DFT code, with a search for lower electronic states (96 atoms): 445 s on 8 vCPUs (AMD EPYC 9755).", "HSE06 single points in our DFT code, with a search for lower electronic states (96 atoms): 97 s on one H100."]}